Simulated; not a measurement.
{"formula": "MgSe2O5", "space_group": "Pbcn", "property": "phonon spectrum", "method": {"name": "harmonic phonons by finite displacements in r²SCAN", "program": "The DFT code for the forces and phonopy 4.13 for the interpolation, with our own scripts for the force constants and sums", "known_error": "In our tests of r²SCAN on insulators without moments, the highest optical frequency at Γ, without any longitudinal shift, was typically 1.3% from the measured one (91 crystals) and the entropy at 298 K 1.2% (62), with nine in ten within about 6 and 4%, but one soft polar mode was 30% too low."}, "notes": ["The force constants are from frozen waves at 8 distinct wavevectors, on a superlattice that is at least 12 Å across.", "The LO–TO splitting is from Born charges and ε∞ found by perturbation theory with r²SCAN.", "The optical frequencies at Γ are without the shift of the longitudinal modes.", "The sums over the modes are given whether or not the crystal survives to each temperature, and leave out anharmonicity and thermal expansion.", "An instability between the calculated wavevectors could be missed, as could a weak one to a uniform strain.", "The Debye temperature is that of a Debye spectrum with the same mean frequency, and can lie far from the usual one, which rests on the sound waves.", "The dispersion's lines are in the reciprocal axes of the conventional cell, and run from Γ up to the wave that doubles the primitive cell. A point with * is interpolated, which is least sure for the lowest branches, and can make a real mode imaginary. At ζ = 0 the longitudinal modes have their shift for that direction. Only the lowest and the highest modes are listed, and … stands for the rest.", "Wavevectors q are in the reciprocal axes of the conventional cell.", "The remaining notes are on the crystal's structure and ground state.", "The gap in r²SCAN is typically 20 to 30% too narrow, by our tests."], "values": {"has_imaginary_modes": false, "highest_frequency_cm-1": 911, "optical_frequencies_at_gamma_cm-1": [58, 67, 71, 80, 99, 108, 111, 116, 119, 127, 129, 129, 133, 136, 142, 148, 153, 153, 159, 166, 169, 174, 184, 187, 189, 189, 190, 195, 196, 199, 215, 230, 243, 246, 248, 248, 260, 275, 281, 286, 286, 296, 302, 313, 315, 316, 320, 324, 336, 337, 342, 353, 355, 373, 383, 397, 398, 402, 417, 417, 436, 436, 442, 443, 449, 451, 454, 455, 460, 503, 503, 508, 516, 529, 534, 563, 584, 750, 751, 756, 769, 791, 798, 805, 825, 827, 830, 852, 856, 861, 861, 871, 910], "highest_longitudinal_frequency_at_gamma_cm-1": 911, "frequencies_at_zone_boundary_cm-1": {"q = (0, 1/2, 0)": [42, 42, 48, 48, 76, 76, 84, 84, 100, 100, 115, 115, 123, 123, 127, 127, 143, 143, 156, 156, 157, 157, 167, 167, 181, 181, 185, 185, 189, 189, 202, 202, 204, 204, 231, 231, 248, 248, 254, 254, 285, 285, 288, 288, 305, 305, 307, 307, 315, 315, 337, 337, 350, 350, 353, 353, 388, 388, 394, 394, 408, 408, 431, 431, 438, 438, 449, 449, 453, 453, 456, 456, 503, 503, 523, 523, 529, 529, 575, 575, 750, 750, 791, 791, 797, 797, 815, 815, 827, 827, 857, 857, 859, 859, 911, 911], "q = (1/2, 1/2, 1/2)": [63, 63, 63, 63, 89, 89, 89, 89, 113, 113, 113, 113, 123, 123, 123, 123, 143, 143, 143, 143, 163, 163, 163, 163, 182, 182, 182, 182, 199, 199, 199, 199, 214, 214, 214, 214, 257, 257, 257, 257, 286, 286, 286, 286, 308, 308, 308, 308, 323, 323, 323, 323, 338, 338, 338, 338, 395, 395, 395, 395, 411, 411, 411, 411, 444, 444, 444, 444, 456, 456, 456, 456, 507, 507, 507, 507, 565, 565, 565, 565, 756, 756, 756, 756, 810, 810, 810, 810, 854, 854, 854, 854, 864, 864, 864, 864], "q = (1/2, 0, 0)": [68, 68, 70, 70, 92, 92, 98, 98, 109, 109, 113, 113, 113, 113, 135, 135, 146, 146, 147, 147, 154, 154, 158, 158, 185, 185, 188, 188, 191, 191, 194, 194, 210, 210, 226, 226, 243, 243, 258, 258, 276, 276, 277, 277, 296, 296, 304, 304, 312, 312, 336, 336, 346, 346, 368, 368, 392, 392, 398, 398, 428, 428, 434, 434, 438, 438, 448, 448, 453, 453, 455, 455, 506, 506, 513, 513, 551, 551, 589, 589, 747, 747, 768, 768, 809, 809, 812, 812, 826, 826, 863, 863, 867, 867, 886, 886], "q = (0, 0, 1/2)": [68, 68, 76, 76, 83, 83, 97, 97, 107, 107, 122, 122, 127, 127, 138, 138, 141, 141, 149, 149, 149, 149, 166, 166, 168, 168, 168, 168, 191, 191, 206, 206, 223, 223, 233, 233, 258, 258, 260, 260, 261, 261, 279, 279, 281, 281, 310, 310, 327, 327, 336, 336, 342, 342, 356, 356, 392, 392, 395, 395, 414, 414, 432, 432, 438, 438, 444, 444, 467, 467, 479, 479, 507, 507, 510, 510, 531, 531, 581, 581, 749, 749, 763, 763, 786, 786, 833, 833, 842, 842, 860, 860, 862, 862, 869, 869], "q = (1/2, 0, 1/2)": [68, 68, 68, 68, 89, 89, 89, 89, 109, 109, 109, 109, 125, 125, 125, 125, 142, 142, 142, 142, 159, 159, 159, 159, 186, 186, 186, 186, 198, 198, 198, 198, 219, 219, 219, 219, 250, 250, 250, 250, 290, 290, 290, 290, 310, 310, 310, 310, 317, 317, 317, 317, 341, 341, 341, 341, 397, 397, 397, 397, 412, 412, 412, 412, 444, 444, 444, 444, 453, 453, 453, 453, 507, 507, 507, 507, 568, 568, 568, 568, 753, 753, 753, 753, 814, 814, 814, 814, 852, 852, 852, 852, 865, 865, 865, 865], "q = (1/2, 1/2, 0)": [71, 71, 72, 72, 85, 85, 89, 89, 108, 108, 113, 113, 124, 124, 140, 140, 141, 141, 153, 153, 156, 156, 165, 165, 174, 174, 187, 187, 189, 189, 197, 197, 214, 214, 220, 220, 242, 242, 261, 261, 272, 272, 284, 284, 289, 289, 297, 297, 323, 323, 335, 335, 344, 344, 369, 369, 383, 383, 405, 405, 422, 422, 435, 435, 445, 445, 450, 450, 454, 454, 454, 454, 507, 507, 511, 511, 560, 560, 569, 569, 751, 751, 775, 775, 797, 797, 812, 812, 831, 831, 862, 862, 873, 873, 885, 885], "q = (0, 1/2, 1/2)": [72, 72, 72, 72, 100, 100, 100, 100, 108, 108, 108, 108, 127, 127, 127, 127, 141, 141, 141, 141, 158, 158, 158, 158, 176, 176, 176, 176, 199, 199, 199, 199, 226, 226, 226, 226, 256, 256, 256, 256, 272, 272, 272, 272, 296, 296, 296, 296, 329, 329, 329, 329, 351, 351, 351, 351, 395, 395, 395, 395, 420, 420, 420, 420, 447, 447, 447, 447, 471, 471, 471, 471, 508, 508, 508, 508, 551, 551, 551, 551, 757, 757, 757, 757, 810, 810, 810, 810, 853, 853, 853, 853, 867, 867, 867, 867]}, "dispersion_cm-1": {"(ζ, 0, 0)": {"ζ = 0": [0, 0, 0, 58, 67, 71, 85, 99, 111, 116, 119, 120, 127, 129, 129, 133, 136, "…", 861, 861, 870, 871, 910], "ζ = 1/4*": [38, 40, 61, 72, 75, 85, 88, 99, 99, 112, 116, 116, 121, 124, 133, 136, "…", 863, 863, 870, 873, 903], "ζ = 1/2": [68, 68, 70, 70, 92, 92, 98, 98, 109, 109, 113, 113, 113, 113, 135, 135, 146, 146, 147, 147, 154, 154, 158, 158, 185, 185, 188, 188, 191, 191, "…", 812, 812, 826, 826, 863, 863, 867, 867, 886, 886]}, "(0, ζ, 0)": {"ζ = 0": [0, 0, 0, 58, 67, 71, 80, 99, 108, 111, 116, 119, 127, 129, 129, 133, 136, "…", 856, 861, 861, 910, 911], "ζ = 1/4*": [23, 25, 45, 56, 60, 75, 77, 102, 103, 110, 111, 115, 124, 125, 127, "…", 857, 860, 860, 910, 911], "ζ = 1/2": [42, 42, 48, 48, 76, 76, 84, 84, 100, 100, 115, 115, 123, 123, 127, 127, 143, 143, 156, 156, 157, 157, 167, 167, 181, 181, 185, 185, 189, 189, "…", 815, 815, 827, 827, 857, 857, 859, 859, 911, 911]}, "(0, 0, ζ)": {"ζ = 0": [0, 0, 0, 58, 67, 71, 80, 99, 108, 111, 116, 119, 127, 129, 129, 133, 136, "…", 856, 861, 861, 871, 910], "ζ = 1/4*": [41, 47, 54, 69, 77, 81, 83, 99, 105, 106, 110, 127, 127, 128, 130, "…", 855, 860, 861, 868, 897], "ζ = 1/2": [68, 68, 76, 76, 83, 83, 97, 97, 107, 107, 122, 122, 127, 127, 138, 138, 141, 141, 149, 149, 149, 149, 166, 166, 168, 168, 168, 168, 191, 191, "…", 833, 833, 842, 842, 860, 860, 862, 862, 869, 869]}}, "density_of_states": {"bin_width_cm-1": 50, "percent_of_modes": [1, 8, 12, 12, 7, 8, 9, 5, 9, 4, 5, 3, 0, 0, 1, 5, 5, 6, 0]}, "mean_frequency_cm-1": 370, "mean_frequency_by_element_cm-1": {"Mg": 300, "Se": 253, "O": 431}, "debye_temperature_of_the_mean_frequency_K": 710, "widest_gap_cm-1": 116, "branch_groups": [{"branches": 80, "range_cm-1": [0, 630], "kinetic_energy_percent": {"O": 58, "Se": 27, "Mg": 15}}, {"branches": 16, "range_cm-1": [746, 911], "kinetic_energy_percent": {"O": 85, "Se": 15}}], "zero_point_energy_meV_per_atom": 68.8, "vibrational_free_energy_meV_per_atom": {"50 K": 69, "100 K": 67, "200 K": 57, "298 K": 40, "600 K": -48, "1000 K": -220}, "vibrational_entropy_J_per_K_mol_atoms": {"50 K": 1.5, "100 K": 5.3, "200 K": 13.4, "298 K": 20.2, "600 K": 35.0, "1000 K": 47.0}, "isochoric_heat_capacity_J_per_K_mol_atoms": {"50 K": 3.2, "100 K": 8.3, "200 K": 15.1, "298 K": 18.8, "600 K": 22.9, "1000 K": 24.1}, "isochoric_specific_heat_at_298_K_J_per_g_K": 0.573, "mean_on_site_force_constant_N_per_m": {"Mg": 142, "Se": 525, "O": 234}, "rms_displacement_along_one_axis_at_298_K_Å": {"Mg": 0.086, "Se": 0.083, "O": 0.106}, "rms_displacement_along_one_axis_at_0_K_Å": {"Mg": 0.053, "Se": 0.039, "O": 0.062}, "rms_displacement_by_axis_at_298_K_Å": {"Mg": {"a": 0.09, "b": 0.084, "c": 0.085}, "Se": {"a": 0.077, "b": 0.081, "c": 0.09}, "O": {"a": 0.106, "b": 0.095, "c": 0.116}}}, "structure": {"cell": {"a": 6.825, "b": 10.39, "c": 6.044}, "sites": [["Mg", "4c", 0, 0.0601, 0.25], ["Se", "8d", 0.1329, 0.3456, 0.0304], ["O", "4c", 0, 0.4315, 0.25], ["O", "8d", 0.1576, 0.0679, 0.5477], ["O", "8d", 0.1912, 0.2086, 0.1572]], "relaxed_in": "r²SCAN", "starting_structure": "a calculated one from the Materials Project"}, "ground_state": {"method": "r²SCAN", "program": "dft", "energy_above_hull_meV_per_atom": 0, "magnetic_order": "none"}, "notes_on_the_results": {"notes": ["The zone's boundary is listed only where a wave doubles the cell. The softest mode there has 65% of its kinetic energy on Se and 29% on O. O moves furthest."]}, "run_times": {"this_property": ["r²SCAN single point (32 atoms, 32 k-points): 31 s on 4 vCPUs (AMD EPYC).", "r²SCAN single point, 111 runs: from 12 s (32 atoms, 32 k-points) to 51 s (64 atoms, 16 k-points) on 16 vCPUs (AMD EPYC), summing to 55 min.", "r²SCAN DFPT permittivity and Born charges with their ground state (32 atoms, 24 k-points, further k-points of its own for the field's response): 32 s on 16 vCPUs (AMD EPYC).", "phonopy, phonon spectrum and thermal properties from given force constants (32 atoms): 9 s on 4 vCPUs (AMD EPYC).", "phonopy, phonon density of states from given force constants (32 atoms): 4 s on 4 vCPUs (AMD EPYC).", "phonopy, phonon dispersion from given force constants (32 atoms): 3 s on 4 vCPUs (AMD EPYC).", "Together these used 15 vCPU-hours."]}}